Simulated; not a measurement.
{"formula": "Hf6ZrTi", "space_group": "Amm2", "property": "plasma frequency and Fermi velocity", "method": {"name": "r²SCAN", "program": "The DFT code and BoltzTraP2 26.3.1", "known_error": "In our tests on 28 metals, its plasma frequencies missed the measured ones by 13% in the median and were mostly too high, most of all in the magnets Fe and FeSn, at 1.7 and 2.6 times the measured."}, "notes": ["BoltzTraP2 interpolated the bands from 483 irreducible k-points. The sums over the Fermi surface are at 300 K, without spin–orbit coupling. The plasma frequency is Drude's, unscreened. All electrons are taken to have one mean free path λ, which isn't calculated. Correlations that make electrons heavier are left out."], "structure": {"cell": {"a": 5.013, "b": 6.347, "c": 11.012}, "sites": [["Hf", "2a", 0, 0, 0], ["Hf", "2b", 0.5, 0, 0.1654], ["Hf", "4d", 0, 0.2465, 0.7489], ["Hf", "4e", 0.5, 0.2481, 0.9164], ["Zr", "2a", 0, 0, 0.503], ["Ti", "2b", 0.5, 0, 0.6679]], "relaxed_in": "r²SCAN", "starting_structure": "a calculated one from the Alexandria database"}, "values": {"plasma_frequency_eV": 3.79, "rms_fermi_velocity_1e5_m_per_s": 4.29, "resistivity_times_mean_free_path_1e-16_ohm_m2": 15.2, "lowest_plasma_frequency_eV": 3.74, "highest_plasma_frequency_eV": 3.88, "resistivity_times_mean_free_path_along_best_axis_1e-16_ohm_m2": 13.4, "resistivity_times_mean_free_path_along_worst_axis_1e-16_ohm_m2": 16.3}, "ground_state": {"method": "r²SCAN", "program": "dft", "energy_above_hull_meV_per_atom": 33, "magnetic_order": "none"}, "notes_on_the_results": {"notes": ["The plasma frequency is 3.88 eV along a, 3.75 along c and 3.74 along b, with a root mean square of 3.79. On their own k-mesh, these sums have 0.66 states per eV and atom at the Fermi level.", "The resistivity times λ is 13.4 × 10⁻¹⁶ Ω m² along a, 16.3 along c and 16.3 along b, with a harmonic mean of 15.2."]}, "run_times": {"this_property": ["r²SCAN single point with band energies (8 atoms, 252 k-points, bands at 80 k-points): 29 s on 4 vCPUs (Intel Xeon).", "r²SCAN single point with band energies, 4 runs (8 atoms, 252 k-points): from 13 s (bands at 204 k-points) to 43 s (bands at 320 k-points) on 16 vCPUs, summing to 2.2 min.", "BoltzTraP2, band interpolation and Boltzmann transport, 3 runs (8 atoms): from 5 s (9 bands, 80 irreducible k-points) to 5 s (10 bands, 483 irreducible k-points) on 4 vCPUs (AMD EPYC), summing to 15 s.", "Together these used 38 vCPU-minutes."]}}